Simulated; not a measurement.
{"material": "amorphous SiO₂/largely crystalline HfO₂ with an oxide layer of 75% Gd and 25% B", "family": "dipole layers between amorphous silica and largely crystalline hafnia", "design": {"dopant": "B", "codopant": "Gd", "share": 75}, "added_cations_1e14_per_cm2": {"B": 1.81, "Gd": 5.44}, "method": "Learned potentials made this structure. NEP89 quenched the two films, and PET-MAD relaxed them, and then, with every mass set to 25 u, melted the middle of the stack at 5000 K, held it at 3200 K for 4.5 ps, cooled it to 1400 K in 9 ps and then to 100 K, and relaxed it. r²SCAN in VASP at 420 eV (PAW, Γ point, dipole correction) then relaxed it for up to 12 steps, towards 0.12 eV/Å. Atoms tagged 0 stayed where the potentials put them, and those tagged 2 moved as one body. A threshold shift is the vacuum step of a blank, which is the same stack with a layer of HfO₂, less this stack's. The learned potential is poor for open 4f shells, so it melted Y in place of Gd, and only the DFT relaxation tells the two apart. There Gd is trivalent, with its 4f electrons held in the core, so their levels are left out of the gap. Our DFT code has no PAW file of Eu, Gd or Yb with 4f in the core, so VASP calculated these cells. The undoped ones are our DFT code's.", "check_against_measurements": "This method missed its check: for six elements, differences between mean shifts were 0.32 V off, where 0.25 was allowed and predicting no change gives 0.44. That supports a large change's direction, and not its size. The other quantities are unchecked. No measured shift was compared for B. Measured with Gd alone, in other stacks: about −0.35 V from a cap of unknown dose, though +0.11 V without the gate's silicon overlayer (Caraveo-Frescas et al., Applied Physics Letters, 2012).", "limits": "There is no silicon channel, gate metal or fixed charge, and the layer was put at the interface by hand. The potentials have no explicit long-range electrostatics. PET-MAD's energies favour large dipoles more than r²SCAN's do, so it probably exaggerates differences between layers. The slab's free faces can set its gap. The melt's height is fixed by an assumed volume for each oxide, which the added thickness mostly repeats.", "note": "This is one small glass. Its step scatters from glass to glass by 0.6 to 1.2 V, depending on the layer, so only the mean of many is a prediction. A state's shares are of its weight inside VASP's PAW spheres, and another division would give other shares.", "zero_of_the_shifts": "The blank only adds HfO₂ to HfO₂, which should shift nothing, yet its vacuum step lies 0.26 ± 0.05 V from that of the stack with no layer, for an unknown cause. So the zero of these shifts is unsure by about that much, and those from the blank were mostly more negative than the measured ones.", "threshold_shift_of_all_cells_V": {"mean": -0.361, "standard_error": 0.087, "cells": 128, "mean_from_the_stack_with_no_layer": -0.096}, "r2SCAN": {"vacuum_step_hafnia_less_silica_eV": -1.714, "slab_gap_eV": 3.941, "highest_filled_state_shares": {"Si": 0.0, "O": 0.93, "Hf": 0.06, "Gd": 0.01, "B": 0.0}, "lowest_empty_state_shares": {"Si": 0.0, "O": 0.14, "Hf": 0.85, "Gd": 0.01, "B": 0.0}, "threshold_shift_V": -0.081, "largest_force_left_eV_per_angstrom": 0.086, "dopants": {"B": {"effective_coordination_number": 2.89, "oxygen_bond_angstrom": 1.371, "share_of_its_oxygens_on_Si": 0.0, "share_of_its_oxygens_on_Hf": 0.67}, "Gd": {"effective_coordination_number": 4.56, "oxygen_bond_angstrom": 2.255, "share_of_its_oxygens_on_Si": 0.48, "share_of_its_oxygens_on_Hf": 0.57}}, "Si_O_Si_bridges": 41, "oxygens_on_one_Si": 15, "O_O_bonds": 0}, "structure_from_the_learned_potentials": {"cell_angstrom": [10.5, 10.5, 29.0], "elements": "Si O O Si O O Si O O O O O O O O O O O Si Si O Si O O O O Si Si O O Si O O Si Si O Si O Si Si O O O O Si Si O O O O O O O Si Si O O O Si Si Si O O Si O O O Si O O O Si O O O O Hf O O O O Hf O O O O Hf O O O O O O Hf O Hf O O Hf O O O O Hf Hf Hf Hf Hf O Hf Hf Hf Hf O Hf Hf Hf O Hf O O O O Hf O Hf O O O O O O O O O O Hf O O Hf O Hf O O O Gd B Gd O Gd O O O O O O Gd O O B Gd O O Gd", "tags": "00100110100011011001000010011011101100100111100001101101110010010111010111121121111211222212122221221222112121112122112211122111221212221122211211111111111111111111", "positions_angstrom": [[9.808, 4.388, 6.144], [6.827, 3.411, 7.938], [9.829, 6.982, 12.343], [0.954, 9.727, 6.592], [6.502, 7.398, 5.596], [5.012, 6.623, 9.936], [2.946, 4.492, 9.282], [2.878, 5.903, 8.5], [8.554, 7.44, 9.952], [0.759, 0.532, 5.606], [5.803, 4.938, 6.148], [9.678, 7.114, 7.6], [7.044, 9.762, 12.736], [5.345, 1.053, 13.301], [9.866, 4.404, 7.759], [3.222, 8.39, 9.409], [2.668, 3.35, 13.408], [4.779, 7.23, 7.433], [6.358, 0.833, 6.58], [9.751, 1.476, 10.863], [8.28, 4.0, 5.75], [10.03, 7.358, 6.036], [0.396, 3.266, 5.651], [7.738, 0.859, 7.478], [6.061, 4.3, 10.527], [0.888, 8.255, 5.91], [6.811, 3.658, 6.342], [9.978, 7.028, 10.696], [4.887, 10.215, 11.096], [4.859, 0.7, 7.296], [10.435, 4.159, 9.284], [4.455, 9.006, 13.319], [7.728, 3.934, 15.366], [3.263, 0.778, 7.73], [5.809, 3.342, 9.199], [3.364, 4.83, 10.824], [3.914, 7.117, 8.776], [10.159, 9.804, 7.614], [9.36, 3.775, 15.472], [6.037, 6.415, 6.791], [4.265, 3.652, 8.757], [4.93, 3.248, 13.94], [5.824, 1.806, 9.729], [1.523, 3.754, 9.18], [4.887, 5.416, 10.978], [0.844, 1.93, 6.456], [7.196, 6.24, 7.95], [6.655, 10.052, 5.598], [10.175, 5.834, 5.47], [3.898, 2.143, 11.519], [10.301, 5.52, 10.152], [2.39, 1.992, 7.019], [0.57, 8.134, 10.368], [4.525, 1.143, 10.427], [7.415, 8.677, 5.993], [8.745, 1.327, 12.178], [9.723, 2.993, 10.214], [3.289, 0.824, 9.369], [9.21, 0.554, 8.125], [8.287, 7.394, 8.368], [3.967, 2.072, 13.189], [6.299, 2.237, 5.735], [8.869, 8.301, 5.348], [5.44, 10.068, 12.676], [10.222, 1.77, 7.656], [1.5, 8.528, 13.087], [0.714, 1.059, 11.441], [8.395, 0.038, 13.178], [7.6, 8.695, 7.635], [9.147, 0.484, 9.728], [2.43, 9.941, 7.26], [10.434, 8.116, 13.393], [9.919, 2.582, 19.622], [0.689, 0.725, 17.734], [6.069, 5.438, 19.911], [6.276, 9.005, 23.64], [4.488, 3.508, 19.688], [4.393, 6.414, 17.672], [2.778, 9.008, 23.642], [3.216, 2.022, 19.422], [8.077, 6.431, 17.525], [9.972, 7.291, 16.913], [9.797, 10.322, 20.004], [4.523, 6.602, 21.638], [2.664, 4.97, 15.802], [8.84, 9.127, 17.146], [4.521, 2.604, 23.214], [9.774, 6.566, 23.599], [1.025, 9.327, 21.829], [2.774, 3.753, 23.652], [7.969, 3.874, 18.425], [6.272, 1.312, 23.585], [9.617, 9.492, 13.057], [2.775, 10.442, 22.108], [1.017, 1.356, 21.629], [6.277, 10.443, 22.112], [4.52, 1.352, 21.628], [5.089, 5.65, 12.55], [9.776, 10.446, 22.115], [9.776, 9.01, 23.647], [9.658, 5.219, 20.019], [4.526, 9.325, 21.823], [8.025, 1.356, 21.633], [4.526, 7.858, 23.218], [1.196, 1.632, 19.473], [7.92, 2.091, 19.573], [1.022, 2.604, 23.219], [4.737, 7.117, 19.599], [6.269, 3.753, 23.642], [2.601, 5.055, 17.763], [10.068, 4.218, 18.273], [1.045, 8.472, 19.592], [8.027, 7.859, 23.219], [9.446, 7.808, 19.412], [6.273, 5.193, 22.118], [2.773, 5.194, 22.124], [8.0, 6.269, 19.518], [0.92, 8.514, 17.664], [1.025, 7.86, 23.224], [9.773, 1.314, 23.589], [2.892, 0.202, 16.834], [2.881, 7.801, 19.784], [10.254, 7.673, 14.952], [9.775, 5.196, 22.125], [8.028, 6.604, 21.637], [3.759, 4.92, 14.218], [3.674, 7.831, 15.891], [6.193, 2.75, 20.088], [8.025, 4.078, 21.832], [8.029, 9.327, 21.826], [3.233, 5.151, 19.862], [2.775, 6.565, 23.595], [6.703, 7.924, 19.562], [2.771, 1.311, 23.58], [1.024, 4.08, 21.837], [6.278, 6.563, 23.589], [9.36, 0.522, 16.467], [2.249, 10.284, 19.884], [4.52, 4.076, 21.827], [8.023, 2.607, 23.219], [9.772, 3.755, 23.651], [8.117, 9.435, 19.108], [8.051, 0.84, 18.011], [1.021, 6.607, 21.641], [1.457, 3.431, 18.278], [4.197, 0.09, 18.85], [1.574, 0.424, 16.704], [6.42, 4.866, 16.991], [4.701, 8.672, 17.952], [6.719, 4.328, 13.532], [9.911, 5.065, 16.295], [0.858, 0.338, 15.48], [0.828, 5.994, 18.059], [2.885, 0.926, 13.713], [9.97, 3.471, 14.032], [8.456, 0.596, 14.704], [2.121, 9.36, 10.92], [6.472, 0.052, 19.91], [4.563, 3.866, 17.764], [4.236, 7.711, 17.066], [2.858, 9.416, 14.702], [9.686, 2.594, 16.571], [5.554, 5.372, 15.051], [0.946, 1.96, 13.527]]}, "structure_after_r2SCAN": {"cell_angstrom": [10.5, 10.5, 29.0], "elements": "Si O O Si O O Si O O O O O O O O O O O Si Si O Si O O O O Si Si O O Si O O Si Si O Si O Si Si O O O O Si Si O O O O O O O Si Si O O O Si Si Si O O Si O O O Si O O O Si O O O O Hf O O O O Hf O O O O Hf O O O O O O Hf O Hf O O Hf O O O O Hf Hf Hf Hf Hf O Hf Hf Hf Hf O Hf Hf Hf O Hf O O O O Hf O Hf O O O O O O O O O O Hf O O Hf O Hf O O O Gd B Gd O Gd O O O O O O Gd O O B Gd O O Gd", "tags": "00100110100011011001000010011011101100100111100001101101110010010111010111121121111211222212122221221222112121112122112211122111221212221122211211111111111111111111", "positions_angstrom": [[9.808, 4.388, 6.144], [6.827, 3.411, 7.938], [9.858, 6.992, 12.292], [0.954, 9.727, 6.592], [6.502, 7.398, 5.596], [5.013, 6.6, 9.919], [2.937, 4.485, 9.268], [2.878, 5.903, 8.5], [8.546, 7.426, 9.951], [0.759, 0.532, 5.606], [5.803, 4.938, 6.148], [9.678, 7.114, 7.6], [7.155, 9.726, 12.63], [5.429, 0.981, 13.258], [9.866, 4.404, 7.759], [3.244, 8.406, 9.388], [2.756, 3.243, 13.408], [4.779, 7.23, 7.433], [6.358, 0.833, 6.58], [9.769, 1.494, 10.812], [8.28, 4.0, 5.75], [10.03, 7.358, 6.036], [0.396, 3.266, 5.651], [7.738, 0.859, 7.478], [6.061, 4.278, 10.527], [0.888, 8.255, 5.91], [6.811, 3.658, 6.342], [9.998, 7.048, 10.65], [4.97, 10.184, 11.038], [4.859, 0.7, 7.296], [10.444, 4.171, 9.27], [4.601, 8.909, 13.25], [7.822, 3.91, 15.219], [3.263, 0.778, 7.73], [5.81, 3.33, 9.188], [3.347, 4.817, 10.815], [3.914, 7.117, 8.776], [10.159, 9.804, 7.614], [9.45, 3.762, 15.317], [6.037, 6.415, 6.791], [4.265, 3.652, 8.757], [5.02, 3.18, 13.879], [5.873, 1.784, 9.671], [1.523, 3.74, 9.154], [4.873, 5.395, 10.954], [0.844, 1.93, 6.456], [7.196, 6.24, 7.95], [6.655, 10.052, 5.598], [10.175, 5.834, 5.47], [4.023, 2.148, 11.468], [10.33, 5.537, 10.126], [2.39, 1.992, 7.019], [0.554, 8.178, 10.292], [4.592, 1.109, 10.387], [7.415, 8.677, 5.993], [8.801, 1.346, 12.147], [9.714, 3.012, 10.186], [3.32, 0.823, 9.363], [9.21, 0.554, 8.125], [8.287, 7.394, 8.368], [4.049, 2.004, 13.129], [6.299, 2.237, 5.735], [8.869, 8.301, 5.348], [5.542, 10.004, 12.604], [10.222, 1.77, 7.656], [1.569, 8.459, 12.978], [0.75, 1.057, 11.312], [8.474, 0.025, 13.106], [7.6, 8.695, 7.635], [9.121, 0.488, 9.72], [2.43, 9.941, 7.26], [10.5, 8.113, 13.312], [10.044, 2.526, 19.451], [0.79, 0.689, 17.581], [6.17, 5.342, 19.712], [6.391, 8.92, 23.429], [4.577, 3.473, 19.499], [4.508, 6.344, 17.54], [2.893, 8.922, 23.431], [3.297, 1.998, 19.298], [8.175, 6.387, 17.354], [10.065, 7.252, 16.809], [9.933, 10.214, 19.818], [4.637, 6.517, 21.427], [2.698, 5.043, 15.662], [8.954, 9.095, 17.014], [4.636, 2.519, 23.003], [9.889, 6.481, 23.388], [1.139, 9.242, 21.618], [2.889, 3.668, 23.441], [8.104, 3.83, 18.285], [6.387, 1.226, 23.374], [9.741, 9.528, 12.976], [2.89, 10.357, 21.898], [1.132, 1.271, 21.418], [6.391, 10.357, 21.901], [4.635, 1.266, 21.417], [5.081, 5.626, 12.518], [9.891, 10.361, 21.904], [9.891, 8.924, 23.436], [9.762, 5.156, 19.841], [4.64, 9.24, 21.612], [8.14, 1.27, 21.422], [4.641, 7.773, 23.008], [1.316, 1.592, 19.302], [8.049, 2.068, 19.402], [1.137, 2.519, 23.008], [4.851, 7.067, 19.435], [6.384, 3.668, 23.431], [2.691, 5.017, 17.603], [10.192, 4.165, 18.104], [1.165, 8.42, 19.407], [8.142, 7.773, 23.008], [9.566, 7.723, 19.18], [6.388, 5.108, 21.907], [2.888, 5.108, 21.913], [8.107, 6.193, 19.328], [1.053, 8.476, 17.486], [1.14, 7.775, 23.013], [9.887, 1.228, 23.378], [3.0, 0.182, 16.672], [3.01, 7.774, 19.602], [10.331, 7.681, 14.863], [9.889, 5.111, 21.914], [8.143, 6.519, 21.426], [3.852, 4.85, 14.134], [3.854, 7.736, 15.726], [6.245, 2.601, 19.784], [8.14, 3.993, 21.621], [8.143, 9.242, 21.616], [3.322, 5.102, 19.702], [2.89, 6.48, 23.384], [6.824, 7.838, 19.392], [2.885, 1.226, 23.369], [1.139, 3.994, 21.626], [6.393, 6.477, 23.378], [9.475, 0.484, 16.359], [2.356, 10.235, 19.688], [4.635, 3.99, 21.616], [8.138, 2.522, 23.008], [9.887, 3.67, 23.44], [8.231, 9.364, 18.954], [8.182, 0.791, 17.895], [1.135, 6.522, 21.43], [1.563, 3.383, 18.085], [4.352, 0.063, 18.688], [1.677, 0.395, 16.554], [6.489, 4.799, 16.857], [4.84, 8.606, 17.788], [6.807, 4.267, 13.359], [10.013, 5.037, 16.156], [0.949, 0.312, 15.335], [0.924, 5.951, 17.921], [2.958, 0.793, 13.491], [10.05, 3.488, 13.868], [8.52, 0.563, 14.634], [2.12, 9.417, 10.893], [6.588, -0.063, 19.746], [4.571, 3.798, 17.578], [4.385, 7.636, 16.912], [2.941, 9.316, 14.592], [9.781, 2.557, 16.394], [5.63, 5.302, 14.93], [0.993, 1.883, 13.442]]}, "run_times": ["melt and quench of 2 cells with the learned potential PET-MAD, 64 runs (164 atoms): 2,567 to 9,556 s each on 4 vCPUs (AMD EPYC, Intel Xeon).", "r²SCAN relaxation in VASP, 128 runs (164 atoms): 756 to 5,720 s each on 16 vCPUs (AMD EPYC, Intel Xeon).", "HSE06 single point in VASP, 4 runs (164 atoms): 1,456 to 2,248 s each on 16 vCPUs (AMD EPYC, Intel Xeon)."]}